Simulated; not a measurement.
{"formula": "BaRh4S8", "space_group": "C2/m", "property": "band gap", "method": {"name": "HSE06, without phonons or spin–orbit coupling, but for the values that name the coupling", "program": "dft", "known_error": "In our tests on 13 compounds of Ru, Rh or Os without moments, to which it gave under 2.3 eV, HSE06's gap was always wider than the measured one, by 0.35 eV on average."}, "notes": ["HSE06's band edges were sought on its k-mesh, at points where the ground state's bands lie at or near their edges, and where its own levels pointed to a narrower gap. So a place that symmetry doesn't fix is usually taken from those bands, and is only rough.", "Coordinates of k are in the reciprocal axes of the conventional cell."], "structure": {"cell": {"a": 15.266, "b": 3.617, "c": 10.993, "beta": 128.45}, "sites": [["Ba", "2a", 0, 0, 0], ["Rh", "4i", 0.1315, 0, 0.4636], ["Rh", "4i", 0.3361, 0, 0.1803], ["S", "4i", 0.0475, 0, 0.7627], ["S", "4i", 0.2963, 0, 0.9303], ["S", "4i", 0.3343, 0, 0.6518], ["S", "4i", 0.3998, 0, 0.4323]], "relaxed_in": "r²SCAN", "starting_structure": "a guess, made by putting other elements into another crystal's structure, and relaxing or resizing it with learned potentials"}, "values": {"band_gap_eV": 1.63, "gap_type": "indirect", "valence_top_at": "zone-boundary point k = (1, 0, 0)", "conduction_bottom_at": "near k = (0.06, 0.37, −0.49)", "least_direct_gap_eV": 1.94, "least_direct_gap_at": "near k = (0.67, 0, 0)", "band_gap_with_spin_orbit_eV": 1.62}, "ground_state": {"method": "r²SCAN", "program": "dft", "energy_above_hull_meV_per_atom": 0, "band_gap_eV": 1.0, "magnetic_order": "none"}, "notes_on_the_results": {"notes": ["The gap with spin–orbit coupling is HSE06's, less the 0.01 eV that the coupling takes from the gap in r²SCAN on this structure."]}, "run_times": {"this_property": ["HSE06 single point with band energies (13 atoms, 81 k-points, bands at 11 k-points): 30 s on 16 vCPUs (AMD EPYC).", "r²SCAN+SOC single point with band energies (13 atoms, 48 k-points, with a search for the band edges over many further k-points): 19 s on 16 vCPUs (AMD EPYC).", "Together these used 13 vCPU-minutes.", "Of these, the runs added for a study of the band edges with spin–orbit coupling (methods run: r²SCAN+SOC) used 5.1 vCPU-minutes.", "A calculation may also rest on runs that weren't added for it."]}}